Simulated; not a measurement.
{"formula": "BaCa2MgSi2O8", "space_group": "P-3", "property": "electronic permittivity and Born charges", "method": {"name": "HSE06 perturbation theory, with the ions held, on the structure from r²SCAN", "program": "dft", "known_error": "In our tests of HSE06 on 19 crystals without moments, the electronic permittivity was typically 2% from the measured one, and at worst 35% too low."}, "notes": ["The indices and the reflectance, at normal incidence, hold well below the gap and above the vibrations, and the polarisability is by Clausius and Mossotti's relation. A single permittivity is a mean over directions, and the single index and the reflectance follow from the mean electronic permittivity. The principal indices are listed lowest first, and the birefringence is their spread.", "Tensors have x along a and y in the plane of a and b, and a Born tensor is that of the atom at its site's listed position, with a row for each direction of the field. An element's sites are numbered in the structure's order.", "The structure's stability wasn't tested in HSE06.", "The remaining notes are on the crystal's structure and ground state.", "The gap in r²SCAN is typically 20 to 30% too narrow, by our tests."], "caution": "The crystal's structure or ground state is in some doubt; see the notes after the results.", "values": {"electronic_permittivity": 3.04, "refractive_index": 1.74, "principal_refractive_indices": [1.733, 1.733, 1.763], "birefringence": 0.03, "reflectance_below_the_gap": 0.073, "electronic_polarisability_Å3_per_formula_unit": 16.7, "electronic_permittivity_tensor": [[3.0, 0, 0], [0, 3.0, 0], [0, 0, 3.11]], "born_charges_e": [{"site": "Ba", "mean": 2.7, "tensor": [[2.69, 0.02, 0], [-0.02, 2.69, 0], [0, 0, 2.72]]}, {"site": "Ca", "mean": 2.48, "tensor": [[2.37, -0.03, 0], [0.03, 2.37, 0], [0, 0, 2.68]]}, {"site": "Mg", "mean": 2.23, "tensor": [[2.2, 0.07, 0], [-0.07, 2.2, 0], [0, 0, 2.28]]}, {"site": "Si", "mean": 2.92, "tensor": [[2.86, 0.01, 0], [-0.01, 2.86, 0], [0, 0, 3.04]]}, {"site": "O1", "mean": -1.92, "tensor": [[-1.59, -0.01, 0], [0.01, -1.59, 0], [0, 0, -2.59]]}, {"site": "O2", "mean": -1.98, "tensor": [[-1.74, -0.15, -0.08], [-0.14, -2.33, -0.2], [-0.09, -0.18, -1.88]]}]}, "structure": {"cell": {"a": 5.426, "c": 6.8}, "sites": [["Ba", "1a", 0, 0, 0], ["Ca", "2d", "1/3", "2/3", 0.3407], ["Mg", "1b", 0, 0, 0.5], ["Si", "2d", "1/3", "2/3", 0.7727], ["O", "2d", "1/3", "2/3", 0.0084], ["O", "6g", 0.1163, 0.3544, 0.6752]], "relaxed_in": "r²SCAN", "starting_structure": "a measured one from the Crystallography Open Database"}, "ground_state": {"method": "r²SCAN", "program": "dft", "energy_above_hull_meV_per_atom": 0, "magnetic_order": "none"}, "notes_on_the_results": {"notes": ["The remaining notes are on the crystal's structure and ground state.", "Learned potentials relaxed some other structures of this formula and put them higher, and DFT didn't calculate them, so one may still be lower."]}, "run_times": {"this_property": ["HSE06 single point (14 atoms, 18 k-points): 9 s on 16 vCPUs (AMD EPYC).", "HSE06 DFPT permittivity and Born charges with their ground state (14 atoms, 18 k-points): 57 s on 16 vCPUs (AMD EPYC).", "Together these used 18 vCPU-minutes."]}}